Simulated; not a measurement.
{"material": "amorphous Y₂O₃ on monolayer WS₂", "family": "amorphous insulators on monolayer channels", "design": {"channel": "WS2", "host": "Y", "guest": null, "share": 0.5, "nitrogen": 0}, "what": "one periodic stack of amorphous Y₂O₃ and monolayer WS₂, with two interfaces", "formula": "W12Y44H8O70S24", "method": "A stack is periodic, with one perfect trigonal prismatic sheet of 12 formula units between the two faces of a film of the insulator. The film was melted and quenched alone by the learned potential PET-MAD, with every mass set to 25 u, and four hydrogens on each face, which extra anions balance (two H₂O in an oxide). Restraints kept it within 21 Å, the anions apart, and each hydrogen on an anion near its face. That potential, with D3's dispersion, laid the sheet on the film and set the stack's height. Then r²SCAN+rVV10 relaxed its atoms for up to about eight steps at Γ, and r²SCAN at one other k-point lined up the sheet and the film's middle by the potentials at their atoms. The insulator's edges are medians over 6 cells of the glass alone, which PET-MAD quenched and r²SCAN relaxed. They are from PBE0 with 1/ε∞ of exact exchange, in one snapshot of PET-MAD's zero-point and 300 K vibrations. The sheet is cut from the 2H crystal, as r²SCAN+rVV10 relaxes that. Its edges are the free sheet's in HSE06, each moved as spin–orbit coupling moves r²SCAN's. The code is our DFT code, but for the crystal, the spin–orbit shifts and the glass's ε∞, which are VASP's.", "check_against_measurements": {"summary": "This method failed its check, against 20 barriers for holes by photoemission on MoS₂ and WS₂ of one or more layers. A change of insulator was 1.31 eV off (root mean square), where 0.5 was allowed and predicting no change gives 1.28. The values were 1.0 eV off, and the worst, one each of TiO₂ and ZnO, 2.5 eV. Three changes of channel on silica were 0.95 eV off, against 0.57. Six conduction edges by internal photoemission were from 0.4 eV too low to 1.4 eV too high. These figures are from before hydrogen was tethered to the anions in the melt. The channel's gap, which the barrier for electrons subtracts, is unchecked, as are the density, the permittivity and the bonds.", "properties": {}}, "caveats": ["The barriers rest on the dipoles of the film's faces, which the potential and the assumed amount of hydrogen set, and the standard errors leave that out. The potential feels no long-range field, and nothing keeps a film unpolarised. So a stack's barriers are for the film's middle, between faces whose own can differ by 2 eV. An insulator that is grown on a sheet may meet it quite differently, and its screening of the sheet's gap isn't included.", "A stack has a gap if r²SCAN gives it over 0.3 eV at its one k-point. The others are averaged in, and the mean is unsound if they are the majority.", "By our own rule, a cell is partly crystallised if its cations' strongest Bragg peak is over half a perfect crystal's. Glassy ones have 0.15 to 0.4 of it, and some lie between.", "The hybrid's gaps of these glasses can miss those of real films by about 2 eV either way. Silica's is 9.9 eV against a measured 8.9 (Afanas'ev and Stesmans, 2000).", "The quick quench leaves defects in some films, such as molecules of water, or silicon with under four anions."], "caution": "Some of these results are doubtful; see the notes after them.", "against_photoemission": "In this design's mean, the barrier for holes is 1.70 eV below one group's measured value.", "this_stack": {"electron_barrier_ev": 3.087, "hole_barrier_ev": null, "r2scan_gap_at_one_k_point_ev": 1.199}, "mean_of_all_stacks": {"electron_barrier_ev": 3.091, "hole_barrier_ev": null, "percent_with_a_gap": 100.0}, "partly_crystallised": false, "strongest_bragg_peak_of_the_cations": 0.496, "closest_pair_across_without_hydrogen": {"atoms": "S–O", "angstrom": 2.67}, "hydrogens_on_no_anion": 0, "quench_ps": 14.4, "structure_from_learned_potential": {"lattice_angstrom": [[10.97, 0.0, 0.0], [-5.485, 9.5, 0.0], [0.0, 0.0, 24.529]], "sites_fractional": [["W", 0.1689, 0.6802, 0.0549], ["S", 0.8332, 0.3477, 0.9908], ["S", 0.8362, 0.3472, 0.1183], ["W", 0.3355, 0.0148, 0.0566], ["S", 0.9981, 0.6788, 0.9931], ["S", 0.0034, 0.6799, 0.1195], ["W", 0.1688, 0.1826, 0.0559], ["S", 0.8371, 0.8457, 0.9925], ["S", 0.8352, 0.8488, 0.1195], ["W", 0.3358, 0.5141, 0.0543], ["S", 0.0026, 0.1806, 0.9905], ["S", 0.9999, 0.1838, 0.1166], ["W", 0.5036, 0.8477, 0.0556], ["S", 0.1704, 0.5162, 0.9897], ["S", 0.1693, 0.514, 0.1172], ["W", 0.5017, 0.3475, 0.0562], ["S", 0.1682, 0.0163, 0.994], ["S", 0.1685, 0.0155, 0.1201], ["W", 0.6691, 0.6806, 0.0555], ["S", 0.3361, 0.3465, 0.9917], ["S", 0.3348, 0.3487, 0.1194], ["W", 0.8352, 0.0142, 0.0545], ["S", 0.5043, 0.6822, 0.991], ["S", 0.5018, 0.6804, 0.1186], ["W", 0.6678, 0.1804, 0.0552], ["S", 0.3384, 0.8493, 0.9931], ["S", 0.3352, 0.8462, 0.1192], ["W", 0.8339, 0.5133, 0.0559], ["S", 0.5001, 0.1805, 0.9922], ["S", 0.5019, 0.181, 0.12], ["W", 0.0024, 0.8476, 0.057], ["S", 0.6679, 0.5133, 0.992], ["S", 0.6686, 0.5153, 0.1196], ["W", 0.0024, 0.3494, 0.0533], ["S", 0.6685, 0.0134, 0.991], ["S", 0.6699, 0.0148, 0.1188], ["O", 0.2665, 0.5618, 0.7489], ["Y", 0.446, 0.401, 0.6726], ["Y", 0.1514, 0.7088, 0.6577], ["Y", 0.3014, 0.9023, 0.8258], ["O", 0.0162, 0.1313, 0.7614], ["O", 0.0044, 0.2409, 0.3304], ["O", 0.195, 0.3287, 0.655], ["Y", 0.2939, 0.2177, 0.8], ["O", 0.71, 0.9852, 0.347], ["O", 0.6635, 0.8662, 0.6402], ["O", 0.5407, 0.1571, 0.3398], ["Y", 0.7154, 0.0615, 0.588], ["Y", 0.0667, 0.8547, 0.284], ["O", 0.1258, 0.6396, 0.8535], ["O", 0.7609, 0.2034, 0.2595], ["Y", 0.4269, 0.7196, 0.5913], ["Y", 0.846, 0.0598, 0.2649], ["O", 0.2261, 0.4263, 0.4039], ["O", 0.0221, 0.3889, 0.8066], ["O", 0.1647, 0.3522, 0.5206], ["Y", 0.7425, 0.3617, 0.5132], ["O", 0.4182, 0.7712, 0.8355], ["O", 0.755, 0.4328, 0.7909], ["O", 0.7287, 0.1122, 0.8451], ["O", 0.9843, 0.4827, 0.5202], ["Y", 0.98, 0.1861, 0.843], ["O", 0.5028, 0.2109, 0.5095], ["Y", 0.7734, 0.7316, 0.6282], ["O", 0.853, 0.8148, 0.5431], ["O", 0.2582, 0.1119, 0.717], ["Y", 0.7678, 0.2152, 0.3528], ["Y", 0.4685, 0.8696, 0.3227], ["Y", 0.3553, 0.3323, 0.5375], ["O", 0.4503, 0.1546, 0.8388], ["O", 0.2164, 0.9318, 0.621], ["O", 0.6269, 0.4227, 0.2482], ["O", 0.947, 0.6714, 0.6283], ["Y", 0.0677, 0.3485, 0.7213], ["O", 0.659, 0.8307, 0.7674], ["O", 0.4986, 0.5535, 0.5918], ["O", 0.8782, 0.9755, 0.875], ["Y", 0.2496, 0.531, 0.8351], ["O", 0.9032, 0.6618, 0.2458], ["Y", 0.4675, 0.5478, 0.3868], ["Y", 0.8207, 0.8629, 0.3779], ["O", 0.6282, 0.8408, 0.2433], ["O", 0.7309, 0.328, 0.4227], ["O", 0.6985, 0.6878, 0.8628], ["Y", 0.4017, 0.0552, 0.6754], ["O", 0.2005, 0.5943, 0.5984], ["Y", 0.6708, 0.5758, 0.7831], ["O", 0.9403, 0.9174, 0.6748], ["O", 0.8747, 0.8811, 0.2905], ["O", 0.4284, 0.895, 0.4077], ["O", 0.7953, 0.2878, 0.5931], ["O", 0.8093, 0.1882, 0.7161], ["O", 0.9965, 0.7965, 0.3688], ["O", 0.4886, 0.4365, 0.4643], ["Y", 0.5567, 0.8869, 0.4696], ["Y", 0.0435, 0.3679, 0.585], ["Y", 0.1871, 0.5446, 0.4739], ["O", 0.3875, 0.831, 0.6631], ["O", 0.8163, 0.5922, 0.4713], ["Y", 0.1597, 0.2021, 0.3773], ["O", 0.9467, 0.1259, 0.5982], ["Y", 0.9813, 0.5653, 0.7814], ["Y", 0.0637, 0.9106, 0.7425], ["O", 0.896, 0.4403, 0.3263], ["Y", 0.9762, 0.6849, 0.5365], ["O", 0.5835, 0.2656, 0.6937], ["O", 0.1736, 0.7878, 0.7476], ["Y", 0.6506, 0.8523, 0.8562], ["O", 0.2082, 0.3155, 0.8543], ["O", 0.6908, 0.6207, 0.349], ["Y", 0.9434, 0.826, 0.8719], ["O", 0.2051, 0.1064, 0.2938], ["Y", 0.4536, 0.241, 0.2862], ["O", 0.0798, 0.5005, 0.2429], ["Y", 0.8429, 0.431, 0.2421], ["Y", 0.8086, 0.9937, 0.7115], ["Y", 0.71, 0.6584, 0.2622], ["O", 0.4937, 0.9392, 0.5538], ["Y", 0.7781, 0.4351, 0.6514], ["Y", 0.4434, 0.7822, 0.7404], ["Y", 0.4892, 0.2397, 0.4195], ["O", 0.3828, 0.6441, 0.3294], ["O", 0.7242, 0.507, 0.5714], ["O", 0.6763, 0.5655, 0.6903], ["Y", 0.2095, 0.8572, 0.4049], ["O", 0.3795, 0.2301, 0.6152], ["O", 0.2602, 0.8569, 0.3114], ["O", 0.9818, 0.0423, 0.4238], ["O", 0.0975, 0.6061, 0.403], ["O", 0.7633, 0.0509, 0.5047], ["O", 0.2737, 0.0776, 0.4275], ["O", 0.9871, 0.4909, 0.6954], ["O", 0.4453, 0.4199, 0.7651], ["O", 0.1797, 0.8064, 0.4962], ["O", 0.1751, 0.1015, 0.5415], ["O", 0.4112, 0.6741, 0.5018], ["O", 0.4674, 0.9958, 0.7572], ["O", 0.409, 0.3344, 0.3545], ["Y", 0.8669, 0.5654, 0.3881], ["Y", 0.1371, 0.1035, 0.6306], ["Y", 0.6505, 0.6253, 0.5065], ["O", 0.6432, 0.7534, 0.4372], ["O", 0.1605, 0.8552, 0.902], ["Y", 0.3191, 0.0085, 0.5359], ["Y", 0.1331, 0.4938, 0.3337], ["O", 0.9096, 0.7274, 0.7911], ["O", 0.1449, 0.9878, 0.8224], ["O", 0.0412, 0.1031, 0.2207], ["Y", 0.6593, 0.2095, 0.7705], ["Y", 0.9611, 0.0417, 0.5108], ["H", 0.1466, 0.5393, 0.2137], ["H", 0.098, 0.1912, 0.2025], ["H", 0.1429, 0.1174, 0.2655], ["H", 0.5792, 0.8264, 0.2092], ["H", 0.4727, 0.1904, 0.8755], ["H", 0.1265, 0.6973, 0.8842], ["H", 0.1886, 0.8423, 0.9374], ["H", 0.7053, 0.1433, 0.8783]]}, "structure_after_r2scan": {"lattice_angstrom": [[10.97, 0.0, 0.0], [-5.485, 9.5, 0.0], [0.0, 0.0, 24.529]], "sites_fractional": [["W", 0.1818, 0.7166, 0.0552], ["S", 0.8456, 0.3838, 0.9918], ["S", 0.8496, 0.3816, 0.1192], ["W", 0.3484, 0.0499, 0.0565], ["S", 0.0097, 0.7135, 0.9934], ["S", 0.0167, 0.7158, 0.1207], ["W", 0.1812, 0.2169, 0.0551], ["S", 0.8488, 0.8805, 0.9936], ["S", 0.8489, 0.8846, 0.121], ["W", 0.348, 0.5492, 0.0541], ["S", 0.0148, 0.216, 0.9899], ["S", 0.0155, 0.22, 0.1177], ["W", 0.5171, 0.8835, 0.0563], ["S", 0.1825, 0.5517, 0.9899], ["S", 0.1822, 0.5493, 0.1179], ["W", 0.5147, 0.383, 0.0565], ["S", 0.1809, 0.0489, 0.9924], ["S", 0.1823, 0.0522, 0.1206], ["W", 0.682, 0.7156, 0.0568], ["S", 0.3495, 0.3822, 0.9911], ["S", 0.3467, 0.3835, 0.1196], ["W", 0.8495, 0.0505, 0.0554], ["S", 0.5183, 0.7179, 0.9913], ["S", 0.5121, 0.7134, 0.119], ["W", 0.6809, 0.215, 0.056], ["S", 0.3523, 0.8845, 0.9931], ["S", 0.3484, 0.8821, 0.1202], ["W", 0.8462, 0.5495, 0.0574], ["S", 0.5147, 0.2162, 0.9923], ["S", 0.515, 0.216, 0.1206], ["W", 0.0154, 0.8828, 0.0575], ["S", 0.6812, 0.5493, 0.9926], ["S", 0.6799, 0.5495, 0.1215], ["W", 0.0157, 0.384, 0.0536], ["S", 0.6824, 0.0495, 0.9914], ["S", 0.6834, 0.0497, 0.1203], ["O", 0.2857, 0.5631, 0.7329], ["Y", 0.4381, 0.3888, 0.6738], ["Y", 0.1443, 0.6997, 0.6615], ["Y", 0.321, 0.8728, 0.8201], ["O", 0.0199, 0.1269, 0.7511], ["O", 0.9829, 0.2231, 0.3294], ["O", 0.1964, 0.3152, 0.651], ["Y", 0.3237, 0.2149, 0.806], ["O", 0.6919, 0.9721, 0.3466], ["O", 0.645, 0.8449, 0.6464], ["O", 0.524, 0.1372, 0.336], ["Y", 0.6961, 0.0403, 0.5902], ["Y", 0.0583, 0.8455, 0.2878], ["O", 0.1638, 0.6325, 0.849], ["O", 0.751, 0.1937, 0.2576], ["Y", 0.4017, 0.6913, 0.5902], ["Y", 0.8366, 0.0503, 0.2654], ["O", 0.2106, 0.4094, 0.4012], ["O", 0.0496, 0.3819, 0.8008], ["O", 0.1415, 0.3224, 0.5195], ["Y", 0.7207, 0.3418, 0.513], ["O", 0.442, 0.7584, 0.8242], ["O", 0.7608, 0.4247, 0.7952], ["O", 0.7522, 0.1106, 0.8384], ["O", 0.9665, 0.4589, 0.5186], ["Y", 0.0076, 0.1725, 0.8364], ["O", 0.4763, 0.1906, 0.5079], ["Y", 0.7704, 0.7178, 0.6306], ["O", 0.839, 0.796, 0.5443], ["O", 0.2687, 0.1099, 0.7245], ["Y", 0.7561, 0.2039, 0.3523], ["Y", 0.4514, 0.8733, 0.3316], ["Y", 0.3421, 0.311, 0.5388], ["O", 0.4603, 0.1266, 0.8406], ["O", 0.2089, 0.9233, 0.6277], ["O", 0.6242, 0.416, 0.2464], ["O", 0.9383, 0.6525, 0.627], ["Y", 0.0701, 0.3468, 0.7148], ["O", 0.6941, 0.8341, 0.7635], ["O", 0.483, 0.5348, 0.5911], ["O", 0.886, 0.9775, 0.8821], ["Y", 0.2862, 0.5175, 0.8187], ["O", 0.9039, 0.6566, 0.244], ["Y", 0.4565, 0.5356, 0.3872], ["Y", 0.8042, 0.8509, 0.3793], ["O", 0.65, 0.8211, 0.2325], ["O", 0.7089, 0.3085, 0.4217], ["O", 0.71, 0.689, 0.8638], ["Y", 0.3994, 0.0456, 0.6795], ["O", 0.1771, 0.5704, 0.6008], ["Y", 0.6835, 0.5746, 0.7844], ["O", 0.9421, 0.899, 0.676], ["O", 0.8726, 0.8772, 0.2925], ["O", 0.4171, 0.9082, 0.4151], ["O", 0.7764, 0.267, 0.5918], ["O", 0.8136, 0.1924, 0.7095], ["O", 0.9774, 0.7807, 0.3718], ["O", 0.4711, 0.4195, 0.4642], ["Y", 0.5402, 0.87, 0.4718], ["Y", 0.0231, 0.3456, 0.5828], ["Y", 0.1671, 0.5141, 0.4723], ["O", 0.3803, 0.8217, 0.6593], ["O", 0.7971, 0.5686, 0.4727], ["Y", 0.142, 0.1867, 0.375], ["O", 0.9272, 0.1031, 0.6058], ["Y", 0.9895, 0.5562, 0.7862], ["Y", 0.065, 0.9149, 0.7487], ["O", 0.8859, 0.4301, 0.3271], ["Y", 0.9595, 0.6619, 0.5373], ["O", 0.5778, 0.2596, 0.6987], ["O", 0.1768, 0.7901, 0.7497], ["Y", 0.6691, 0.856, 0.849], ["O", 0.229, 0.3104, 0.8548], ["O", 0.6798, 0.6101, 0.349], ["Y", 0.9549, 0.8294, 0.8754], ["O", 0.2009, 0.0928, 0.2809], ["Y", 0.4454, 0.2344, 0.2839], ["O", 0.0712, 0.4749, 0.2423], ["Y", 0.8374, 0.4207, 0.2432], ["Y", 0.8234, 0.0001, 0.7034], ["Y", 0.709, 0.651, 0.2624], ["O", 0.4786, 0.9182, 0.5543], ["Y", 0.7715, 0.4203, 0.6529], ["Y", 0.4778, 0.7791, 0.7265], ["Y", 0.4663, 0.2166, 0.4173], ["O", 0.3728, 0.6451, 0.3349], ["O", 0.7093, 0.4886, 0.573], ["O", 0.6703, 0.5515, 0.6917], ["Y", 0.1866, 0.8439, 0.41], ["O", 0.3768, 0.2136, 0.6171], ["O", 0.238, 0.8332, 0.3176], ["O", 0.9644, 0.0303, 0.4252], ["O", 0.0827, 0.5922, 0.4056], ["O", 0.7475, 0.0265, 0.5084], ["O", 0.2452, 0.0681, 0.413], ["O", 0.9813, 0.49, 0.7008], ["O", 0.4454, 0.4321, 0.7729], ["O", 0.1601, 0.8059, 0.5], ["O", 0.1634, 0.0838, 0.5446], ["O", 0.3852, 0.6548, 0.5008], ["O", 0.4853, 0.9821, 0.7535], ["O", 0.3992, 0.3251, 0.3516], ["Y", 0.8482, 0.5499, 0.3892], ["Y", 0.1315, 0.0888, 0.6333], ["Y", 0.6358, 0.6069, 0.5084], ["O", 0.6264, 0.7363, 0.4388], ["O", 0.1686, 0.8325, 0.8972], ["Y", 0.3105, 0.9906, 0.5447], ["Y", 0.1245, 0.4897, 0.3348], ["O", 0.923, 0.7221, 0.7968], ["O", 0.1278, 0.0109, 0.8284], ["O", 0.0365, 0.1355, 0.2175], ["Y", 0.6705, 0.203, 0.7691], ["Y", 0.9506, 0.025, 0.5123], ["H", 0.1419, 0.5452, 0.219], ["H", 0.0776, 0.2365, 0.2197], ["H", 0.1423, 0.1149, 0.2554], ["H", 0.5664, 0.8003, 0.2123], ["H", 0.49, 0.1591, 0.8774], ["H", 0.1527, 0.6743, 0.8827], ["H", 0.2164, 0.8867, 0.9287], ["H", 0.7405, 0.1438, 0.8734]]}, "definitions": "The barrier for holes is the channel's valence edge less the insulator's, and that for electrons is the insulator's conduction edge less the channel's. By our own rule, the glass's valence edge passes over one filled level for every 20 anions, which in oxides usually puts it 0.2 to 0.7 eV under the highest, and with nitrogen can put it further. Its conduction edge passes over up to as many empty levels that are spread over fewer than ten atoms.", "notes_on_the_results": {"caveats": ["Half or more of this design's stacks partly crystallised, so its mean barriers aren't those of a wholly amorphous insulator."], "why_null": "The main method's barriers for holes are left null, as their mean misses the measurements on this pair by over 1 eV. So are any other method's that miss by as much, and any estimate that is made from them. Those for electrons share the same line-up and weren't compared, so they're doubtful too."}, "run_times": ["r²SCAN and HSE06 on the channel in our DFT code, 2 runs (3 to 12 atoms): 22 to 28 s each on 16 vCPUs (AMD EPYC, Intel Xeon).", "melt, quench and vibrations of the glass with PET-MAD, 6 runs (100 atoms): 794 to 1,457 s each on 4 vCPUs (AMD EPYC, Intel Xeon).", "r²SCAN relaxation of the glass in our DFT code, 6 runs (100 atoms): 71 to 793 s each on 16 vCPUs (AMD EPYC, Intel Xeon).", "levels of the glass in our DFT code, once with HSE06 and twice with dielectric-dependent PBE0, 6 runs (100 atoms): 268 to 374 s each on 16 vCPUs (AMD EPYC, Intel Xeon).", "melt and quench of the film with PET-MAD, 16 runs (122 atoms): 1,244 to 1,571 s each on 4 vCPUs (AMD EPYC).", "relaxation of the sheet on the film with PET-MAD and D3, 16 runs (158 atoms): 348 to 735 s each on 4 vCPUs (AMD EPYC).", "r²SCAN+rVV10 relaxation of the stack in our DFT code, 16 runs (158 atoms): 58 to 243 s each on 16 vCPUs (AMD EPYC, Intel Xeon)."]}